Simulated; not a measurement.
{"formula": "Mg3Au2Zn2", "space_group": "Cmmm", "property": "Bader charges", "method": {"name": "r²SCAN, with Bader's analysis of the density", "program": "our DFT code", "known_error": "In our tests on over 100 crystals, our DFT code's and VASP's mean charges of an element differed by 0.01 e in the median, and by about 0.3 e at most, in perchlorates, where our DFT code's match a calculation with all the electrons."}, "notes": ["A Bader charge is not an oxidation state: in a salt it's usually smaller, and in an alloy it also counts how the atoms share the space.", "Our own script averages the atoms' charges, and gives any maximum of the density on a bond between two like atoms of a non-metal or metalloid to those atoms.", "Electrons between the atoms, as in an electride, count as an atom's unless the density has a maximum there.", "The values leave out spin–orbit coupling."], "values": {"mean_charges_e": {"Mg": 1.58, "Au": -1.7, "Zn": -0.67}, "mean_basin_volumes_Å3": {"Mg": 6.1, "Au": 30.7, "Zn": 20.1}}, "structure": {"cell": {"a": 4.062, "b": 19.103, "c": 3.089}, "sites": [["Mg", "2a", 0, 0, 0], ["Mg", "4i", 0, 0.1533, 0], ["Au", "4j", 0, 0.4233, 0.5], ["Zn", "4j", 0, 0.2852, 0.5]], "relaxed_in": "r²SCAN", "starting_structure": "a calculated one from the Alexandria database"}, "ground_state": {"method": "r²SCAN", "program": "our DFT code", "energy_above_hull_meV_per_atom": 74, "magnetic_order": "none"}, "run_times": {"this_property": ["Our DFT code, r²SCAN single point with Bader charges (7 atoms, 720 k-points): 26 s on 4 vCPUs (Intel Xeon)."]}}